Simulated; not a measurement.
{"material": "amorphous SiO₂/largely crystalline HfO₂ with an oxide layer of 50% Al and 50% Ba", "family": "dipole layers between amorphous silica and largely crystalline hafnia", "design": {"dopant": "Ba", "codopant": "Al", "share": 50}, "added_cations_1e14_per_cm2": {"Al": 3.63, "Ba": 3.63}, "method": "Learned potentials made this structure. NEP89 quenched the two films, and PET-MAD relaxed them, and then, with every mass set to 25 u, melted the middle of the stack at 5000 K, held it at 3200 K for 4.5 ps, cooled it to 1400 K in 9 ps and then to 100 K, and relaxed it. r²SCAN at 500 eV (PAW, Γ point, dipole correction) then relaxed it for up to 12 steps, towards 0.12 eV/Å. Atoms tagged 0 stayed where the potentials put them, and those tagged 2 moved as one body. The undoped stacks' and crystalline oxides' values were calculated beforehand in the DFT code, with the same PAW files. A threshold shift is the vacuum step of a blank, which is the same stack with a layer of HfO₂, less this stack's.", "check_against_measurements": "This method missed its check: for six elements, differences between mean shifts were 0.32 V off, where 0.25 was allowed and predicting no change gives 0.44. That supports a large change's direction, and not its size. The other quantities are unchecked. Measured with Al alone, in other stacks: +40 mV for each 10¹⁴/cm² (Suarez-Segovia et al., IEEE Electron Device Letters), and +0.12 V for 0.56 nm of its oxide (Zheng et al., IEEE Transactions on Electron Devices, 2022). No measured shift was compared for Ba.", "limits": "There is no silicon channel, gate metal or fixed charge, and the layer was put at the interface by hand. The potentials have no explicit long-range electrostatics. PET-MAD's energies favour large dipoles more than r²SCAN's do, so it probably exaggerates differences between layers. The slab's free faces can set its gap. The melt's height is fixed by an assumed volume for each oxide, which the added thickness mostly repeats.", "note": "This is one small glass. Its step scatters from glass to glass by 0.6 to 1.2 V, depending on the layer, so only the mean of many is a prediction. A state's shares are as the DFT code divides it among the atoms, and another division would give other shares.", "zero_of_the_shifts": "The blank only adds HfO₂ to HfO₂, which should shift nothing, yet its vacuum step lies 0.26 ± 0.05 V from that of the stack with no layer, for an unknown cause. So the zero of these shifts is unsure by about that much, and those from the blank were mostly more negative than the measured ones.", "threshold_shift_of_all_cells_V": {"mean": -0.695, "standard_error": 0.081, "cells": 128, "mean_from_the_stack_with_no_layer": -0.43}, "r2SCAN": {"vacuum_step_hafnia_less_silica_eV": -0.873, "slab_gap_eV": 4.579, "highest_filled_state_shares": {"O": 0.96, "Si": 0.0, "Hf": 0.04, "Ba": 0.0, "Al": 0.0}, "lowest_empty_state_shares": {"O": 0.42, "Si": 0.01, "Hf": 0.53, "Ba": 0.03, "Al": 0.01}, "threshold_shift_V": -0.904, "largest_force_left_eV_per_angstrom": 0.082, "dopants": {"Al": {"effective_coordination_number": 3.97, "oxygen_bond_angstrom": 1.753, "share_of_its_oxygens_on_Si": 0.53, "share_of_its_oxygens_on_Hf": 0.47}, "Ba": {"effective_coordination_number": 6.17, "oxygen_bond_angstrom": 2.778, "share_of_its_oxygens_on_Si": 0.62, "share_of_its_oxygens_on_Hf": 0.67}}, "Si_O_Si_bridges": 40, "oxygens_on_one_Si": 16, "O_O_bonds": 0}, "structure_from_the_learned_potentials": {"cell_angstrom": [10.5, 10.5, 30.0], "elements": "O O Si O Si Si Si O O O O Si O O O O O O O Si O Si O Si O Si Si O O Si O Si O O O O O Si O O Si O Si Si O O Si O O O O Si Si O O O Si O Si O O O O O O O O Si O Si Si O O O O O Hf O O Hf Hf Hf O O Hf O O O O O Hf O O Hf Hf Hf Hf O O O O O Hf O Hf O O O Hf O O O O O O O Hf Hf Hf Hf Hf O Hf Hf O O O O O O Hf O O Hf O O O Hf O O Hf O O O Ba Ba Al Al Al Ba O O O O O Ba O O O O Al O", "tags": "101011100100100101101010100100100100001110111010000001001110011101100010112121111111211222211212121111211221211222221111112121111111211112211111111111111111111111", "positions_angstrom": [[3.555, 1.41, 10.291], [4.858, 1.587, 7.888], [4.824, 6.68, 9.78], [4.294, 5.002, 6.967], [1.023, 1.144, 13.48], [3.239, 0.784, 11.737], [7.584, 3.813, 16.378], [9.667, 4.363, 6.371], [8.791, 8.791, 8.515], [2.417, 9.914, 11.614], [9.619, 6.216, 8.035], [8.195, 3.984, 6.992], [4.165, 5.363, 10.517], [8.882, 0.385, 5.42], [7.023, 5.058, 6.636], [8.546, 5.182, 10.621], [2.601, 3.229, 6.155], [5.278, 0.083, 14.982], [8.604, 2.662, 11.1], [2.325, 1.642, 6.256], [1.904, 9.606, 18.037], [7.65, 1.052, 6.266], [6.337, 2.804, 16.529], [9.894, 7.629, 8.771], [6.322, 5.472, 11.944], [5.708, 5.776, 7.224], [1.197, 8.036, 6.495], [1.399, 7.458, 13.309], [0.794, 8.129, 8.092], [0.125, 5.529, 6.941], [5.276, 7.627, 11.026], [8.999, 10.402, 8.52], [2.305, 1.253, 7.859], [10.154, 6.737, 15.231], [0.942, 1.291, 5.513], [7.701, 0.554, 7.818], [5.988, 5.991, 8.811], [3.509, 1.893, 8.766], [5.432, 6.695, 13.78], [7.76, 7.442, 11.914], [5.311, 4.416, 11.261], [0.524, 9.231, 5.643], [6.179, 7.106, 12.327], [4.962, 9.762, 13.602], [9.844, 6.088, 12.697], [8.339, 3.732, 8.589], [10.338, 7.287, 13.706], [3.242, 3.494, 8.775], [4.696, 9.592, 7.332], [5.389, 7.23, 6.562], [7.774, 2.646, 6.213], [4.857, 0.524, 6.631], [4.173, 8.086, 7.24], [6.321, 3.561, 10.296], [3.883, 7.493, 8.733], [3.593, 0.827, 5.647], [7.928, 3.791, 10.133], [4.673, 0.48, 12.513], [8.986, 6.506, 11.381], [1.544, 5.079, 7.601], [6.196, 0.616, 5.732], [10.426, 1.152, 12.285], [4.622, 3.522, 12.377], [9.931, 7.371, 10.373], [0.556, 6.672, 5.874], [9.308, 0.398, 10.004], [2.37, 1.807, 12.757], [10.387, 0.167, 6.0], [2.803, 8.039, 6.379], [2.924, 4.26, 7.37], [9.085, 1.138, 11.402], [10.269, 0.291, 7.61], [5.099, 2.764, 21.315], [8.635, 1.133, 21.764], [6.164, 4.514, 22.756], [3.04, 4.308, 15.869], [1.89, 6.26, 23.733], [5.117, 6.253, 21.238], [3.103, 1.01, 19.995], [8.904, 4.509, 19.687], [4.6, 7.614, 18.25], [1.812, 6.368, 19.944], [8.255, 4.277, 17.772], [8.499, 8.052, 21.72], [9.575, 1.011, 23.511], [4.878, 8.305, 16.411], [9.772, 9.569, 19.122], [6.163, 1.013, 22.764], [8.361, 2.761, 23.858], [3.219, 8.012, 23.695], [7.052, 6.266, 22.138], [10.455, 1.096, 17.564], [0.872, 7.994, 20.461], [1.89, 9.757, 23.737], [4.219, 8.022, 21.91], [7.053, 2.762, 22.139], [9.168, 0.96, 19.78], [8.359, 6.256, 23.853], [8.556, 4.382, 21.731], [7.825, 0.692, 17.466], [7.587, 10.02, 20.192], [0.164, 5.375, 19.426], [9.576, 4.512, 23.498], [6.491, 8.313, 18.458], [3.555, 4.467, 17.775], [3.215, 1.009, 23.684], [0.138, 2.753, 22.795], [3.491, 8.122, 19.915], [7.053, 9.763, 22.141], [8.71, 2.93, 15.593], [2.668, 6.294, 21.867], [8.358, 9.757, 23.864], [0.137, 6.259, 22.797], [0.137, 9.757, 22.806], [6.162, 8.013, 22.765], [0.85, 4.506, 24.571], [4.117, 4.503, 21.825], [4.145, 1.007, 21.838], [6.219, 1.914, 18.363], [6.468, 9.812, 16.534], [1.707, 2.559, 19.958], [7.475, 8.0, 15.773], [9.575, 8.012, 23.507], [8.272, 8.118, 19.486], [3.217, 4.513, 23.683], [2.754, 6.375, 18.134], [9.158, 7.288, 17.895], [2.718, 9.72, 21.922], [2.012, 3.067, 18.048], [2.925, 4.49, 20.038], [6.014, 6.645, 15.644], [5.122, 9.772, 21.342], [0.849, 1.012, 24.58], [9.352, 1.016, 15.916], [7.488, 2.533, 19.907], [5.203, 5.861, 17.401], [9.936, 9.417, 16.223], [1.889, 2.758, 23.731], [0.848, 8.006, 24.578], [7.708, 6.2, 20.151], [1.81, 9.677, 20.072], [2.606, 2.773, 21.871], [7.174, 5.033, 15.417], [0.625, 0.785, 20.433], [2.978, 1.019, 16.582], [2.808, 4.904, 13.441], [7.998, 9.541, 13.385], [9.196, 7.81, 16.261], [2.18, 8.998, 13.094], [6.479, 2.3, 13.663], [9.468, 8.628, 13.519], [1.435, 10.218, 14.102], [3.762, 8.752, 13.719], [10.115, 2.865, 19.701], [4.71, 3.071, 18.512], [0.313, 4.466, 16.64], [7.859, 0.024, 14.906], [5.227, 0.296, 17.769], [6.311, 8.916, 13.137], [7.95, 0.41, 12.272], [0.228, 9.836, 17.7], [0.463, 1.918, 14.789]]}, "structure_after_r2SCAN": {"cell_angstrom": [10.5, 10.5, 30.0], "elements": "O O Si O Si Si Si O O O O Si O O O O O O O Si O Si O Si O Si Si O O Si O Si O O O O O Si O O Si O Si Si O O Si O O O O Si Si O O O Si O Si O O O O O O O O Si O Si Si O O O O O Hf O O Hf Hf Hf O O Hf O O O O O Hf O O Hf Hf Hf Hf O O O O O Hf O Hf O O O Hf O O O O O O O Hf Hf Hf Hf Hf O Hf Hf O O O O O O Hf O O Hf O O O Hf O O Hf O O O Ba Ba Al Al Al Ba O O O O O Ba O O O O Al O", "tags": "101011100100100101101010100100100100001110111010000001001110011101100010112121111111211222211212121111211221211222221111112121111111211112211111111111111111111111", "positions_angstrom": [[3.624, 1.4, 10.271], [4.858, 1.587, 7.888], [4.834, 6.696, 9.78], [4.294, 5.002, 6.967], [1.081, 1.281, 13.405], [3.314, 0.795, 11.724], [7.729, 3.986, 16.268], [9.667, 4.363, 6.371], [8.791, 8.791, 8.515], [2.498, 9.922, 11.613], [9.619, 6.216, 8.035], [8.195, 3.984, 6.992], [4.155, 5.394, 10.515], [8.882, 0.385, 5.42], [7.023, 5.058, 6.636], [8.538, 5.191, 10.641], [2.601, 3.229, 6.155], [5.405, 0.225, 14.973], [8.558, 2.672, 11.082], [2.325, 1.642, 6.256], [2.117, 9.755, 17.977], [7.65, 1.052, 6.266], [6.477, 2.965, 16.369], [9.894, 7.629, 8.771], [6.29, 5.49, 11.95], [5.708, 5.776, 7.224], [1.197, 8.036, 6.495], [1.432, 7.56, 13.277], [0.794, 8.129, 8.092], [0.125, 5.529, 6.941], [5.287, 7.653, 11.023], [8.999, 10.402, 8.52], [2.305, 1.253, 7.859], [10.25, 6.82, 15.214], [0.942, 1.291, 5.513], [7.701, 0.554, 7.818], [5.988, 5.991, 8.811], [3.509, 1.893, 8.766], [5.44, 6.768, 13.778], [7.764, 7.442, 11.911], [5.286, 4.43, 11.257], [0.524, 9.231, 5.643], [6.194, 7.126, 12.318], [5.024, 9.853, 13.647], [9.879, 6.136, 12.692], [8.339, 3.732, 8.589], [10.376, 7.349, 13.679], [3.242, 3.494, 8.775], [4.696, 9.592, 7.332], [5.389, 7.23, 6.562], [7.774, 2.646, 6.213], [4.857, 0.524, 6.631], [4.173, 8.086, 7.24], [6.299, 3.594, 10.282], [3.883, 7.493, 8.733], [3.593, 0.827, 5.647], [7.907, 3.814, 10.127], [4.746, 0.519, 12.504], [8.997, 6.519, 11.387], [1.544, 5.079, 7.601], [6.196, 0.616, 5.732], [10.474, 1.286, 12.216], [4.614, 3.553, 12.386], [9.936, 7.374, 10.368], [0.556, 6.672, 5.874], [9.313, 0.411, 9.996], [2.451, 1.841, 12.684], [10.387, 0.167, 6.0], [2.803, 8.039, 6.379], [2.924, 4.26, 7.37], [9.106, 1.173, 11.386], [10.269, 0.291, 7.61], [5.303, 2.988, 21.261], [8.849, 1.34, 21.7], [6.375, 4.736, 22.692], [3.208, 4.583, 15.859], [2.1, 6.483, 23.669], [5.326, 6.481, 21.157], [3.298, 1.238, 19.919], [9.068, 4.706, 19.608], [4.794, 7.839, 18.242], [1.978, 6.572, 19.911], [8.344, 4.375, 17.717], [8.709, 8.263, 21.654], [9.785, 1.234, 23.447], [5.05, 8.534, 16.414], [9.991, 9.79, 19.034], [6.373, 1.236, 22.699], [8.571, 2.984, 23.793], [3.43, 8.234, 23.63], [7.263, 6.489, 22.074], [10.78, 1.254, 17.373], [1.056, 8.213, 20.41], [2.1, 9.98, 23.672], [4.426, 8.25, 21.858], [7.263, 2.985, 22.074], [9.366, 1.168, 19.712], [8.569, 6.478, 23.789], [8.775, 4.596, 21.658], [8.085, 0.956, 17.464], [7.802, 10.224, 20.135], [0.347, 5.559, 19.414], [9.787, 4.734, 23.434], [6.711, 8.571, 18.384], [3.738, 4.716, 17.759], [3.426, 1.232, 23.62], [0.348, 2.976, 22.73], [3.691, 8.384, 19.884], [7.263, 9.986, 22.077], [8.867, 3.105, 15.505], [2.878, 6.514, 21.808], [8.568, 9.98, 23.8], [0.348, 6.482, 22.733], [0.347, 9.98, 22.742], [6.372, 8.236, 22.701], [1.06, 4.729, 24.506], [4.326, 4.728, 21.765], [4.354, 1.23, 21.781], [6.459, 2.211, 18.285], [6.648, 10.012, 16.561], [1.904, 2.766, 19.913], [7.623, 8.167, 15.739], [9.785, 8.234, 23.442], [8.494, 8.33, 19.437], [3.428, 4.736, 23.618], [2.961, 6.621, 18.128], [9.338, 7.441, 17.871], [2.924, 9.953, 21.861], [2.261, 3.252, 18.005], [3.116, 4.705, 19.98], [6.146, 6.84, 15.625], [5.334, 9.998, 21.285], [1.06, 1.234, 24.516], [9.52, 1.177, 15.85], [7.691, 2.759, 19.896], [5.399, 6.098, 17.385], [10.059, 9.549, 16.187], [2.099, 2.981, 23.667], [1.059, 8.229, 24.514], [7.903, 6.413, 20.088], [2.004, 9.89, 20.015], [2.815, 2.992, 21.81], [7.333, 5.26, 15.374], [0.818, 1.006, 20.375], [3.166, 1.196, 16.56], [3.028, 5.286, 13.47], [8.039, 9.613, 13.443], [9.336, 7.942, 16.231], [2.204, 9.108, 13.132], [6.562, 2.402, 13.601], [9.487, 8.671, 13.495], [1.386, 10.339, 14.058], [3.774, 8.9, 13.828], [10.3, 3.056, 19.532], [5.018, 3.426, 18.477], [0.498, 4.48, 16.558], [7.982, 0.172, 14.912], [5.455, 0.584, 17.751], [6.355, 8.976, 13.188], [8.009, 0.435, 12.287], [0.448, 9.995, 17.598], [0.581, 2.132, 14.68]]}, "run_times": ["melt and quench of 2 cells with the learned potential PET-MAD, 64 runs (162 atoms): 2,515 to 5,271 s each on 4 vCPUs (AMD EPYC, Intel Xeon).", "r²SCAN relaxation, 128 runs (162 atoms): 84 to 915 s each on 16 vCPUs (AMD EPYC, Intel Xeon).", "HSE06 single point, 4 runs (162 atoms): 379 to 1,149 s each on 16 vCPUs (AMD EPYC, Intel Xeon)."]}